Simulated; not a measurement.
{"formula": "CaBi2Ta2O9", "space_group": "Cmc2_1", "property": "point defect", "of": {"defect": "Dy on Ca's site"}, "method": {"name": "HSE06 supercell at one k-point, with the atoms held where r²SCAN left them after a search in PBEsol, and corrected for its size, with the 4f electrons of Dy held in the core, as many as Dy³⁺ has", "program": "VASP 6.6.1, with our DFT code for the band gap and the permittivities, and pydefect 0.10.1 for the correction", "known_error": "This sort of defect wasn't checked systematically, but donors' levels deeper than 0.1 eV were 0.3 eV from measured ones on average, and anion vacancies' 0.5 eV; any level at which the 4f shell of Dy gains or loses an electron is missing, and so is any charge that needs one."}, "notes": ["Charges from +1 to −1 were calculated, in a supercell of 112 atoms whose images lie 11.0 Å apart. There, at one mean-value k-point, away from Γ, VASP relaxed ten defect structures with PBEsol, and then, with r²SCAN, the best at each charge that the defect held. A relaxation stops, often at its first step in the second functional, once it is predicted to gain under 4 meV more in the first or 8 meV in the second, and that gain is counted. One that runs out of steps may have up to 50 meV left. The size correction (after Kumagai and Oba) uses a static permittivity of 55 to 68 by axis.", "Only the nearest neighbours are listed, so longer bonds may be left out.", "The remaining notes are on the crystal's structure and ground state.", "With spin–orbit coupling a gap in r²SCAN is usually too narrow, so it needn't be nearer the real one than the gap without."], "caution": "Some of these results are doubtful; see the notes after them.", "values": {"host_band_gap_eV": 4.25, "stable_charges": [1, 0], "further_charges_may_be_stable": true, "transition_levels": [{"charges": "+1/0", "above_valence_band_eV": 4.25, "below_conduction_band_eV": 0.0, "kind": "shallow donor"}]}, "structure": {"cell": {"a": 25.101, "b": 5.435, "c": 5.491}, "sites": [["Ca", "4a", 0, 0.2447, 0], ["Bi", "8b", 0.1989, 0.2213, 0.0418], ["Ta", "8b", 0.0815, 0.2525, 0.4659], ["O", "4a", 0, 0.3274, 0.4297], ["O", "8b", 0.0615, 0.0371, 0.7342], ["O", "8b", 0.0858, 0.4483, 0.1515], ["O", "8b", 0.1543, 0.1722, 0.4522], ["O", "8b", 0.251, 0.484, 0.2635]], "relaxed_in": "r²SCAN", "starting_structure": "a measured one from the Crystallography Open Database"}, "ground_state": {"method": "r²SCAN", "program": "our DFT code", "energy_above_hull_meV_per_atom": 0, "magnetic_order": "none"}, "notes_on_the_results": {"notes": ["VASP then ran HSE06 on two of the defect's structures and on the perfect cell, with the atoms held. Those are the states that were stable in r²SCAN or might become so, and the hybrid hasn't tested any other charge. The valence-band top is the perfect cell's highest level, moved by r²SCAN's step from its k-point to the true top, and the gap of 4.3 eV is HSE06's by our DFT code. These values leave out spin–orbit coupling, which narrows the ground state's gap by 0.15 eV.", "As the Fermi level rises through the gap, the defect's charge goes from +1 to 0. (+1/0) is shallow: no deeper state of its electron was found, and a hydrogen-like model with a calculated band mass of 0.83 free-electron masses binds it by under 0.01 eV. No negative state was found to be stable in the gap (but no starting structure put a second electron into the first one's distortion).", "Counting from the valence-band top, the study from r²SCAN's energies, in the same gap, has (+1/0) at 4.15 eV. That study's energy at a charge of 0 isn't plain r²SCAN's, whose self-interaction tends to spread a carrier. The trapped electron's energy is taken from its orbital, as calculated in the same structure without that carrier. Not all of that study's levels are settled.", "At a charge of +1, it has 8 O at 2.28 to 2.49 Å, where Ca had 8 O at 2.36 to 2.56 Å.", "At a charge of 0, HSE06 leaves a force of 0.9 eV/Å, net of any in the perfect cell, on an atom of a localised state that misses being stable by 0.09 eV, so that state might gain up to some tenths of an eV by relaxing.", "The 4f electrons of Dy are held in the core, so any band edge, level or trapping that they would bring is left out. At a charge of −1 the extra electrons spread widely from each of the search's usual starting structures that settled in PBEsol, whose conduction band lies too low. So four distorted starting structures were relaxed again at a k-point where that band lies 0.36 eV higher. None gave a settled structure with those electrons localised in the gap. A DX centre isn't ruled out.", "A shallow level's depth isn't the hybrid's own, since the model takes its mass and permittivity from the study in r²SCAN. In such a compound of Bi and Ta, HSE06's gap may be too wide as well as too narrow, and the levels' depths err with it.", "The remaining notes are on the crystal's structure and ground state.", "Learned potentials relaxed some other structures of this formula and put them higher, and DFT didn't calculate them, so one may still be lower.", "Without spin–orbit coupling, a wide gap in r²SCAN of an oxide of Bi is typically within about 10% of the measured edge of absorption."]}, "run_times": {"this_property": ["Our DFT code, r²SCAN single point (28 atoms, 36 k-points): 22 s on 4 vCPUs (AMD EPYC).", "Our DFT code, HSE06 single point with band energies (28 atoms, 20 k-points, bands at 2 k-points): 2.3 min on 16 vCPUs (AMD EPYC).", "Our DFT code, r²SCAN single point with band energies (28 atoms, 72 k-points, bands at 4 k-points): 21 s on 16 vCPUs (AMD EPYC).", "Our DFT code, r²SCAN DFPT Γ-point phonons, permittivity and Born charges with their ground state (28 atoms, 36 k-points, further k-points of its own for the field's response): 5.5 min on 4 vCPUs (Intel Xeon 6975P-C).", "Our DFT code, r²SCAN DFPT Γ-point phonons with their ground state (28 atoms, 100 k-points): 2.7 min on 16 vCPUs (AMD EPYC).", "pydefect, finite-size charge corrections, 15 runs: 2 to 3 s each on 4 vCPUs (AMD EPYC), summing to 39 s.", "Its runs, timed or not, include those on the perfect crystal, and the semilocal search for the defect's structures."]}}